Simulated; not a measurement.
{"formula": "HfTe3O8", "space_group": "Ia-3", "property": "core-level shift in X-ray photoemission", "of": {"line": "O 1s", "reference": "IrO₂, in space group 136"}, "method": {"name": "r²SCAN without spin–orbit coupling, with a core electron taken out of one atom in a supercell of 48 atoms, and the valence electrons relaxed (ΔSCF). Our own script subtracts the reference crystal's result", "program": "VASP 6.6.1, with our DFT code and pydefect 0.10.1 for a charged supercell's images", "known_error": "In our tests on 16 lines of oxides with a gap, 11 shifts were 0.4 to 1.5 eV above the measured ones, by 1.1 on average, and the others, which were Ti's and those of the narrow-gap Bi₂O₂Se, were up to 0.8 below them."}, "notes": ["The hole leaves the supercell charged. The screening part includes a correction of +0.54 eV for its periodic images, with the electrons' permittivity of 4.3 that our DFT code gives in r²SCAN.", "Counted from the valence band's top, as the known error's measurements of such crystals are too, a shift tells as much of that top as of the atom's charge. Counted from the Fermi level, as most spectra are, the line would lie higher by up to that top's real distance from the conduction band. The top is r²SCAN's, whose error differs between kinds of state, so a small shift between two crystals with unlike tops may be the functional's.", "The sites of O are numbered as the structure lists them, and a value without a site is the mean over its atoms.", "A positive shift is a higher binding energy than the reference's. The initial-state part is from the level's depth in the ground state, and the screening part is positive where the hole is screened less well than in the reference. Satellites, vibrations and surfaces are left out.", "The level's depth is from the crystal's own cell, and the screening part from two runs of the supercell with the same settings, with the hole and without. There the hole's atom is a species of its own, and the others may have softer PAW files.", "The reference was calculated at its measured structure.", "The remaining notes are on the crystal's structure and ground state.", "The gap in r²SCAN is typically 20 to 30% too narrow, by our tests.", "With spin–orbit coupling a gap in r²SCAN is usually too narrow, so it needn't be nearer the real one than the gap without."], "caution": "The crystal's structure or ground state is in some doubt; see the notes after the results.", "values": {"binding_energy_from_the_valence_band_top_eV": 528.26, "binding_energy_shift_eV": -1.74, "initial_state_part_eV": -3.2, "screening_part_eV": 1.46, "binding_energy_from_the_valence_band_top_by_site_eV": {"O1": 528.05, "O2": 528.34}, "binding_energy_shift_by_site_eV": {"O1": -1.95, "O2": -1.66}, "initial_state_part_by_site_eV": {"O1": -3.04, "O2": -3.25}, "screening_part_by_site_eV": {"O1": 1.08, "O2": 1.59}, "counted_from": "the valence band's top", "reference_counted_from": "the Fermi level"}, "structure": {"cell": {"a": 11.356}, "sites": [["Hf", "8a", 0, 0, 0], ["Te", "24d", 0.203, 0, 0.25], ["O", "16c", 0.1671, 0.1671, 0.1671], ["O", "48e", 0.0635, 0.139, 0.5989]], "relaxed_in": "r²SCAN", "starting_structure": "a measured one from the Crystallography Open Database"}, "ground_state": {"method": "r²SCAN", "program": "our DFT code", "energy_above_hull_meV_per_atom": 0, "magnetic_order": "none"}, "notes_on_the_results": {"notes": ["The remaining notes are on the crystal's structure and ground state.", "The ground state's band edges weren't searched for again with spin–orbit coupling, so its gap with that may be too wide."]}, "run_times": {"this_property": ["Our DFT code, r²SCAN DFPT permittivity and Born charges with their ground state (48 atoms, 3×3×3 k-mesh, further k-points of its own for the field's response): 27 s on 16 vCPUs (AMD EPYC).", "pydefect, image-charge correction: 2 s on 4 vCPUs (AMD EPYC).", "Its runs, timed or not, include those on its reference."]}}